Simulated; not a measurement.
{"material": "amorphous ZrO₂ on InGaAs₂", "family": "amorphous insulators on silicon, germanium and other cubic channels", "design": {"channel": "InGaAs2", "host": "Zr", "guest": null, "share": 0.4, "nitrogen": 0}, "what": "one periodic stack of amorphous ZrO₂ and InGaAs₂(001), with two interfaces", "formula": "Ga24In24Zr46As40O104", "method": "A stack is periodic, with two abrupt interfaces on InGaAs₂(001), and has no native oxide, interlayer, hydrogen or fixed charge. Both of the channel's faces end in Ga and In. The insulator has just enough extra anions to take the electrons of the faces' cut bonds. The channel is an unstrained, ordered cell of eight atoms, and not a random alloy. The insulator was melted and quenched between the faces by the learned potential PET-MAD, with every mass set to 25 u, under restraints that keep the channel whole, its back bonds free of anions, the anions apart and the film unpolarised. Then r²SCAN relaxed it for up to about eight steps at one k-point, with the channel's inner planes held, and lined up the two sides by the potentials at their atoms. The insulator's edges are medians over 6 cells of the glass alone, which PET-MAD quenched and r²SCAN relaxed. They are from PBE0 with 1/ε∞ of exact exchange, in one snapshot of PET-MAD's zero-point and 300 K vibrations. The channel's edges are HSE06's at r²SCAN's lattice, with the valence edge raised as spin–orbit coupling raises r²SCAN's. The code is our DFT code, but for the channel's lattice and spin–orbit shift and the glass's ε∞, which are VASP's.", "check_against_measurements": {"summary": "This method failed its check, against internal photoemission from one group on 12 channels and photoemission from seven groups on silicon. Between channels, a change in the insulator's conduction edge over the channel's valence edge was 0.68 eV off (root mean square), where 0.5 was allowed and predicting no change gives 0.70. A change of insulator was 0.69 eV off for electrons, against 0.64, and 0.87 for holes, against 0.92. Without silica, both were about twice as far off as predicting no change. Against internal photoemission, the conduction edges of insulators other than silica lay 0.5 eV too low on silicon, on average, and 0.5 eV too high on germanium. Barriers for holes were 0.7 eV too high on average, and Al₂O₃'s and HfO₂'s on silicon 0.9 to 2.3 eV too high. Nine of the alloy channels weren't compared, SiGe among them. The channel's gap, which the barrier for electrons subtracts, is unchecked, as are the density, the permittivity and the bonds.", "properties": {}}, "caveats": ["The potential feels no long-range field, and it sets where the ions near the interface end up, and so the interface's dipole. Melting eight pairs again in r²SCAN moved their mean barriers by up to 0.7 eV, and the standard errors leave that out.", "A stack has a gap if r²SCAN gives it over 0.3 eV at its one k-point. The others are averaged in, and the mean is unsound if they are the majority.", "By our own rule, a cell is partly crystallised if its cations' strongest Bragg peak is over half a perfect crystal's. Glassy ones have 0.15 to 0.4 of it, and some lie between.", "The hybrid's gaps of these glasses can miss those of real films by about 2 eV either way. Silica's is 9.9 eV against a measured 8.9 (Afanas'ev and Stesmans, 2000)."], "this_stack": {"electron_barrier_ev": 2.359, "hole_barrier_ev": 2.568, "r2scan_gap_at_one_k_point_ev": 1.396}, "mean_of_all_stacks": {"electron_barrier_ev": 2.335, "hole_barrier_ev": 2.592, "percent_with_a_gap": 100.0}, "partly_crystallised": false, "strongest_bragg_peak_of_the_cations": 0.215, "mean_atom_of_the_channel_faces": {"bonds_to_insulator_anions": 2.125, "bonds_to_insulator_cations": 0.062, "bonds_along_the_face": 0.0, "share_with_under_four_bonds": 0.062}, "largest_force_left_ev_angstrom": 0.098, "quench_ps": 13.8, "structure_from_learned_potential": {"lattice_angstrom": [[11.782, 0.0, 0.0], [0.0, 11.782, 0.0], [0.0, 0.0, 32.151]], "sites_fractional": [["Ga", 0.961, 0.9836, 0.4501], ["In", 0.2984, 0.2707, 0.4628], ["Ga", 0.017, 0.4909, 0.4498], ["In", 0.1986, 0.7234, 0.4561], ["Ga", 0.534, 0.9646, 0.4671], ["In", 0.7986, 0.3086, 0.458], ["Ga", 0.5005, 0.5147, 0.4488], ["In", 0.7905, 0.744, 0.464], ["As", 0.1336, 0.3559, 0.4115], ["As", 0.4106, 0.1161, 0.4213], ["As", 0.1038, 0.8769, 0.4103], ["As", 0.3731, 0.6405, 0.4103], ["As", 0.6217, 0.3772, 0.4129], ["As", 0.8826, 0.1427, 0.4106], ["As", 0.6304, 0.8521, 0.4144], ["As", 0.8996, 0.624, 0.4086], ["Ga", 0.0056, 0.2503, 0.3647], ["In", 0.259, 0.0085, 0.3702], ["Ga", 0.9994, 0.7515, 0.3626], ["In", 0.2509, 0.4994, 0.3662], ["Ga", 0.505, 0.2482, 0.3684], ["In", 0.7476, 0.0, 0.3689], ["Ga", 0.4998, 0.7546, 0.3664], ["In", 0.7522, 0.5037, 0.3661], ["As", 0.1151, 0.125, 0.3206], ["As", 0.385, 0.375, 0.3206], ["As", 0.1151, 0.625, 0.3206], ["As", 0.385, 0.875, 0.3206], ["As", 0.6151, 0.125, 0.3206], ["As", 0.885, 0.375, 0.3206], ["As", 0.6151, 0.625, 0.3206], ["As", 0.885, 0.875, 0.3206], ["Ga", 0.0, 0.0, 0.2748], ["In", 0.25, 0.25, 0.2748], ["Ga", 0.0, 0.5, 0.2748], ["In", 0.25, 0.75, 0.2748], ["Ga", 0.5, 0.0, 0.2748], ["In", 0.75, 0.25, 0.2748], ["Ga", 0.5, 0.5, 0.2748], ["In", 0.75, 0.75, 0.2748], ["As", 0.1151, 0.375, 0.229], ["As", 0.385, 0.125, 0.229], ["As", 0.1151, 0.875, 0.229], ["As", 0.385, 0.625, 0.229], ["As", 0.6151, 0.375, 0.229], ["As", 0.885, 0.125, 0.229], ["As", 0.6151, 0.875, 0.229], ["As", 0.885, 0.625, 0.229], ["Ga", 0.0, 0.25, 0.1832], ["In", 0.25, 0.0, 0.1832], ["Ga", 0.0, 0.75, 0.1832], ["In", 0.25, 0.5, 0.1832], ["Ga", 0.5, 0.25, 0.1832], ["In", 0.75, 0.0, 0.1832], ["Ga", 0.5, 0.75, 0.1832], ["In", 0.75, 0.5, 0.1832], ["As", 0.1151, 0.125, 0.1374], ["As", 0.385, 0.375, 0.1374], ["As", 0.1151, 0.625, 0.1374], ["As", 0.385, 0.875, 0.1374], ["As", 0.6151, 0.125, 0.1374], ["As", 0.885, 0.375, 0.1374], ["As", 0.6151, 0.625, 0.1374], ["As", 0.885, 0.875, 0.1374], ["Ga", 0.0023, 0.0031, 0.0913], ["In", 0.2439, 0.2554, 0.0883], ["Ga", 0.0013, 0.4931, 0.0914], ["In", 0.2534, 0.7492, 0.0891], ["Ga", 0.4954, 0.0075, 0.0915], ["In", 0.7587, 0.2396, 0.0913], ["Ga", 0.4969, 0.5084, 0.0889], ["In", 0.7451, 0.7506, 0.0912], ["As", 0.1116, 0.3833, 0.038], ["As", 0.3735, 0.122, 0.0407], ["As", 0.1206, 0.8809, 0.0432], ["As", 0.3854, 0.6377, 0.0351], ["As", 0.6276, 0.3797, 0.0474], ["As", 0.9102, 0.1382, 0.044], ["As", 0.622, 0.8947, 0.0475], ["As", 0.8741, 0.608, 0.0491], ["Ga", 0.0244, 0.2869, 0.9729], ["In", 0.2614, 0.9793, 0.9854], ["Ga", 0.9825, 0.7489, 0.0112], ["In", 0.2074, 0.5431, 0.9913], ["Ga", 0.4918, 0.2684, 0.0094], ["In", 0.8003, 0.9815, 0.0075], ["Ga", 0.4993, 0.7989, 0.9983], ["In", 0.7768, 0.4714, 0.993], ["O", 0.555, 0.4306, 0.6703], ["O", 0.0427, 0.8698, 0.942], ["O", 0.3958, 0.963, 0.8661], ["O", 0.6219, 0.4122, 0.5509], ["Zr", 0.0232, 0.8449, 0.5433], ["Zr", 0.0886, 0.5889, 0.8322], ["Zr", 0.8845, 0.5854, 0.5611], ["O", 0.6141, 0.1835, 0.6945], ["O", 0.5714, 0.9931, 0.7347], ["O", 0.4813, 0.5508, 0.7829], ["O", 0.1914, 0.0429, 0.9318], ["Zr", 0.8342, 0.7751, 0.8288], ["O", 0.3548, 0.214, 0.8917], ["Zr", 0.7104, 0.0431, 0.8511], ["O", 0.7513, 0.8292, 0.7226], ["O", 0.3453, 0.1381, 0.5719], ["O", 0.8877, 0.3643, 0.9584], ["O", 0.1307, 0.4348, 0.8498], ["O", 0.3798, 0.6218, 0.5212], ["O", 0.7242, 0.2136, 0.8117], ["O", 0.253, 0.0198, 0.81], ["O", 0.0667, 0.6536, 0.9742], ["Zr", 0.5775, 0.8176, 0.7391], ["O", 0.7382, 0.3208, 0.7389], ["O", 0.4224, 0.3517, 0.6119], ["O", 0.3778, 0.4676, 0.7135], ["O", 0.843, 0.3828, 0.8658], ["Zr", 0.3641, 0.7959, 0.5346], ["O", 0.6913, 0.7334, 0.7901], ["O", 0.9619, 0.2792, 0.6778], ["O", 0.4199, 0.1312, 0.7572], ["O", 0.5815, 0.1983, 0.5817], ["O", 0.2715, 0.3857, 0.7834], ["O", 0.2521, 0.5092, 0.9309], ["O", 0.1707, 0.1837, 0.6218], ["Zr", 0.9793, 0.7256, 0.6474], ["O", 0.7222, 0.3052, 0.6342], ["O", 0.678, 0.7108, 0.6449], ["O", 0.8234, 0.0665, 0.6635], ["Zr", 0.0695, 0.729, 0.7459], ["O", 0.143, 0.6734, 0.8846], ["Zr", 0.783, 0.5405, 0.89], ["Zr", 0.3213, 0.6172, 0.8891], ["Zr", 0.1281, 0.2747, 0.6747], ["O", 0.6412, 0.9158, 0.8867], ["O", 0.9608, 0.1643, 0.9427], ["Zr", 0.2431, 0.0238, 0.6058], ["O", 0.5294, 0.5725, 0.612], ["Zr", 0.5109, 0.0461, 0.5763], ["Zr", 0.2663, 0.4952, 0.5177], ["O", 0.8545, 0.9001, 0.5619], ["Zr", 0.3628, 0.2914, 0.7407], ["O", 0.4869, 0.8201, 0.7914], ["O", 0.1265, 0.7671, 0.6785], ["O", 0.1352, 0.563, 0.4814], ["Zr", 0.3062, 0.5554, 0.7703], ["Zr", 0.7538, 0.8163, 0.9301], ["Zr", 0.799, 0.2304, 0.6884], ["O", 0.5951, 0.6503, 0.7228], ["Zr", 0.5279, 0.7568, 0.6257], ["Zr", 0.4195, 0.9763, 0.7972], ["O", 0.0039, 0.9148, 0.741], ["O", 0.8022, 0.9391, 0.8149], ["O", 0.8575, 0.4173, 0.5666], ["O", 0.4069, 0.4477, 0.8819], ["O", 0.2406, 0.3168, 0.5237], ["Zr", 0.5814, 0.6306, 0.8257], ["O", 0.2748, 0.6128, 0.8271], ["O", 0.8476, 0.8135, 0.9894], ["Zr", 0.2447, 0.3497, 0.8939], ["Zr", 0.1128, 0.29, 0.7973], ["O", 0.4127, 0.8842, 0.488], ["O", 0.659, 0.2298, 0.8986], ["O", 0.4225, 0.9135, 0.967], ["O", 0.4808, 0.3279, 0.9586], ["O", 0.3667, 0.6756, 0.6498], ["Zr", 0.7845, 0.6517, 0.7379], ["O", 0.8063, 0.9816, 0.9417], ["O", 0.2654, 0.7039, 0.7379], ["O", 0.9329, 0.6206, 0.8613], ["O", 0.9011, 0.4353, 0.4801], ["O", 0.962, 0.3657, 0.7874], ["O", 0.2828, 0.9701, 0.6622], ["O", 0.9101, 0.6883, 0.7812], ["O", 0.687, 0.4534, 0.9347], ["Zr", 0.5674, 0.5743, 0.5438], ["Zr", 0.4323, 0.0422, 0.6981], ["O", 0.7789, 0.208, 0.5109], ["Zr", 0.3885, 0.4948, 0.6496], ["O", 0.7223, 0.6197, 0.5645], ["O", 0.6343, 0.4886, 0.8579], ["Zr", 0.3001, 0.804, 0.6899], ["O", 0.5144, 0.7476, 0.5621], ["O", 0.7482, 0.5195, 0.6965], ["O", 0.5997, 0.593, 0.4829], ["Zr", 0.8251, 0.2552, 0.9083], ["O", 0.8715, 0.5914, 0.6254], ["O", 0.3857, 0.2214, 0.6832], ["O", 0.9094, 0.7106, 0.5122], ["O", 0.1175, 0.5721, 0.7692], ["O", 0.8397, 0.6495, 0.9353], ["Zr", 0.5917, 0.4702, 0.7338], ["O", 0.8919, 0.8391, 0.8863], ["O", 0.7189, 0.6939, 0.868], ["O", 0.5924, 0.7729, 0.9503], ["O", 0.2229, 0.3955, 0.649], ["O", 0.5274, 0.3228, 0.7597], ["Zr", 0.7999, 0.0334, 0.5208], ["O", 0.9373, 0.6694, 0.705], ["Zr", 0.7007, 0.5456, 0.6382], ["O", 0.4846, 0.0777, 0.6371], ["O", 0.3862, 0.4273, 0.4758], ["O", 0.0149, 0.7078, 0.584], ["Zr", 0.8009, 0.362, 0.7994], ["O", 0.8924, 0.866, 0.6527], ["Zr", 0.4698, 0.8474, 0.9061], ["O", 0.7228, 0.5141, 0.7788], ["O", 0.6133, 0.0131, 0.5153], ["O", 0.1476, 0.3097, 0.9401], ["Zr", 0.5428, 0.2511, 0.6431], ["O", 0.5706, 0.0606, 0.8129], ["O", 0.184, 0.2531, 0.7316], ["Zr", 0.7372, 0.2958, 0.5675], ["O", 0.3465, 0.926, 0.7363], ["O", 0.7906, 0.1038, 0.7391], ["Zr", 0.8563, 0.9609, 0.716], ["O", 0.8572, 0.1134, 0.8749], ["O", 0.6182, 0.922, 0.605], ["Zr", 0.0893, 0.9811, 0.8006], ["O", 0.0487, 0.137, 0.7842], ["O", 0.4794, 0.6973, 0.8684], ["O", 0.8153, 0.926, 0.4663], ["Zr", 0.2565, 0.0819, 0.8763], ["O", 0.9854, 0.9976, 0.5069], ["O", 0.1721, 0.2233, 0.8511], ["O", 0.1138, 0.9375, 0.5838], ["Zr", 0.7825, 0.9604, 0.6148], ["Zr", 0.5486, 0.3687, 0.9054], ["O", 0.4814, 0.8471, 0.6801], ["O", 0.338, 0.7518, 0.9235], ["Zr", 0.9799, 0.0084, 0.9146], ["O", 0.3711, 0.9164, 0.5806], ["O", 0.1871, 0.7917, 0.5173], ["O", 0.7859, 0.1024, 0.5792], ["O", 0.2661, 0.4789, 0.5777], ["Zr", 0.6244, 0.1648, 0.7611], ["Zr", 0.2746, 0.3016, 0.5885], ["O", 0.0908, 0.7981, 0.8026], ["O", 0.0752, 0.0042, 0.8618], ["Zr", 0.009, 0.7178, 0.9185]]}, "structure_after_r2scan": {"lattice_angstrom": [[11.782, 0.0, 0.0], [0.0, 11.782, 0.0], [0.0, 0.0, 32.151]], "sites_fractional": [["Ga", 0.9629, 0.9816, 0.4524], ["In", 0.2904, 0.2642, 0.4631], ["Ga", 0.0117, 0.4898, 0.4537], ["In", 0.1953, 0.7142, 0.4579], ["Ga", 0.5342, 0.9607, 0.4699], ["In", 0.8, 0.3076, 0.4621], ["Ga", 0.4935, 0.5036, 0.45], ["In", 0.7919, 0.7434, 0.4638], ["As", 0.1275, 0.3553, 0.4134], ["As", 0.4089, 0.1129, 0.4222], ["As", 0.1028, 0.8714, 0.4122], ["As", 0.3711, 0.6364, 0.4124], ["As", 0.6212, 0.3703, 0.4148], ["As", 0.8832, 0.1418, 0.4127], ["As", 0.6275, 0.849, 0.4159], ["As", 0.8987, 0.6206, 0.4093], ["Ga", 0.0035, 0.249, 0.3651], ["In", 0.2567, 0.005, 0.3709], ["Ga", 0.9985, 0.7496, 0.3631], ["In", 0.2481, 0.497, 0.367], ["Ga", 0.5034, 0.2459, 0.3687], ["In", 0.7465, 0.9987, 0.3699], ["Ga", 0.4972, 0.7513, 0.367], ["In", 0.7486, 0.4995, 0.3669], ["As", 0.1151, 0.125, 0.3206], ["As", 0.385, 0.375, 0.3206], ["As", 0.1151, 0.625, 0.3206], ["As", 0.385, 0.875, 0.3206], ["As", 0.6151, 0.125, 0.3206], ["As", 0.885, 0.375, 0.3206], ["As", 0.6151, 0.625, 0.3206], ["As", 0.885, 0.875, 0.3206], ["Ga", 0.0, 0.0, 0.2748], ["In", 0.25, 0.25, 0.2748], ["Ga", 0.0, 0.5, 0.2748], ["In", 0.25, 0.75, 0.2748], ["Ga", 0.5, 0.0, 0.2748], ["In", 0.75, 0.25, 0.2748], ["Ga", 0.5, 0.5, 0.2748], ["In", 0.75, 0.75, 0.2748], ["As", 0.1151, 0.375, 0.229], ["As", 0.385, 0.125, 0.229], ["As", 0.1151, 0.875, 0.229], ["As", 0.385, 0.625, 0.229], ["As", 0.6151, 0.375, 0.229], ["As", 0.885, 0.125, 0.229], ["As", 0.6151, 0.875, 0.229], ["As", 0.885, 0.625, 0.229], ["Ga", 0.0, 0.25, 0.1832], ["In", 0.25, 0.0, 0.1832], ["Ga", 0.0, 0.75, 0.1832], ["In", 0.25, 0.5, 0.1832], ["Ga", 0.5, 0.25, 0.1832], ["In", 0.75, 0.0, 0.1832], ["Ga", 0.5, 0.75, 0.1832], ["In", 0.75, 0.5, 0.1832], ["As", 0.1151, 0.125, 0.1374], ["As", 0.385, 0.375, 0.1374], ["As", 0.1151, 0.625, 0.1374], ["As", 0.385, 0.875, 0.1374], ["As", 0.6151, 0.125, 0.1374], ["As", 0.885, 0.375, 0.1374], ["As", 0.6151, 0.625, 0.1374], ["As", 0.885, 0.875, 0.1374], ["Ga", 0.0006, 0.0047, 0.0912], ["In", 0.2434, 0.2552, 0.0883], ["Ga", 0.0006, 0.4943, 0.0916], ["In", 0.2526, 0.7484, 0.0892], ["Ga", 0.4923, 0.0088, 0.0921], ["In", 0.7554, 0.2443, 0.0907], ["Ga", 0.4972, 0.5072, 0.0891], ["In", 0.7458, 0.7494, 0.0906], ["As", 0.1058, 0.378, 0.0399], ["As", 0.3733, 0.1214, 0.0409], ["As", 0.1184, 0.8816, 0.0447], ["As", 0.3822, 0.6323, 0.0358], ["As", 0.6297, 0.387, 0.0467], ["As", 0.9035, 0.1359, 0.0433], ["As", 0.6127, 0.8909, 0.049], ["As", 0.8807, 0.6138, 0.0493], ["Ga", 0.0084, 0.2742, 0.9769], ["In", 0.2577, 0.9776, 0.9874], ["Ga", 0.9808, 0.7611, 0.0066], ["In", 0.2032, 0.5355, 0.9933], ["Ga", 0.4881, 0.2742, 0.0123], ["In", 0.7866, 0.9768, 0.0092], ["Ga", 0.4918, 0.7935, 0.9992], ["In", 0.7814, 0.4861, 0.9921], ["O", 0.5429, 0.41, 0.6714], ["O", 0.0181, 0.8489, 0.9516], ["O", 0.3875, 0.946, 0.868], ["O", 0.6144, 0.3997, 0.5586], ["Zr", 0.0187, 0.8324, 0.5439], ["Zr", 0.0838, 0.5667, 0.8344], ["Zr", 0.8765, 0.5716, 0.5608], ["O", 0.6053, 0.166, 0.6968], ["O", 0.5606, 0.977, 0.7365], ["O", 0.4717, 0.5349, 0.7855], ["O", 0.1681, 0.0188, 0.9338], ["Zr", 0.8456, 0.7522, 0.8286], ["O", 0.3316, 0.1854, 0.9019], ["Zr", 0.7151, 0.0166, 0.8475], ["O", 0.7455, 0.8123, 0.7232], ["O", 0.3376, 0.1185, 0.5738], ["O", 0.8743, 0.3552, 0.96], ["O", 0.1229, 0.4141, 0.8533], ["O", 0.3735, 0.611, 0.5238], ["O", 0.7148, 0.1946, 0.8151], ["O", 0.2393, 0.9898, 0.8123], ["O", 0.0628, 0.6428, 0.9757], ["Zr", 0.5737, 0.803, 0.7399], ["O", 0.7341, 0.2987, 0.7417], ["O", 0.412, 0.3272, 0.6147], ["O", 0.3709, 0.4511, 0.7157], ["O", 0.8301, 0.3699, 0.8679], ["Zr", 0.3603, 0.7849, 0.5367], ["O", 0.693, 0.7198, 0.7908], ["O", 0.9546, 0.2608, 0.6816], ["O", 0.4098, 0.1136, 0.7609], ["O", 0.576, 0.1786, 0.5847], ["O", 0.2647, 0.3687, 0.7855], ["O", 0.2461, 0.4924, 0.9337], ["O", 0.1644, 0.1651, 0.624], ["Zr", 0.9734, 0.7091, 0.6476], ["O", 0.7146, 0.2882, 0.6375], ["O", 0.6667, 0.6876, 0.6482], ["O", 0.8192, 0.0501, 0.6662], ["Zr", 0.0553, 0.7054, 0.7477], ["O", 0.1395, 0.6544, 0.8869], ["Zr", 0.7747, 0.5287, 0.8911], ["Zr", 0.3163, 0.5975, 0.8907], ["Zr", 0.1208, 0.2567, 0.6766], ["O", 0.6431, 0.9006, 0.8866], ["O", 0.9495, 0.1503, 0.9451], ["Zr", 0.2361, 0.0048, 0.6084], ["O", 0.5183, 0.5557, 0.614], ["Zr", 0.5051, 0.0271, 0.5785], ["Zr", 0.2622, 0.4834, 0.5203], ["O", 0.851, 0.8909, 0.5632], ["Zr", 0.3552, 0.2735, 0.7431], ["O", 0.4849, 0.8021, 0.7931], ["O", 0.1182, 0.7463, 0.6807], ["O", 0.1317, 0.5569, 0.4856], ["Zr", 0.2989, 0.5385, 0.7714], ["Zr", 0.7503, 0.8051, 0.9319], ["Zr", 0.7909, 0.2126, 0.6904], ["O", 0.5846, 0.6339, 0.7262], ["Zr", 0.5192, 0.7381, 0.6284], ["Zr", 0.4103, 0.9566, 0.7987], ["O", 0.9998, 0.8931, 0.7429], ["O", 0.8187, 0.9174, 0.8138], ["O", 0.8453, 0.4042, 0.5721], ["O", 0.3964, 0.4289, 0.8843], ["O", 0.2342, 0.3049, 0.5255], ["Zr", 0.5782, 0.6199, 0.8252], ["O", 0.2662, 0.5941, 0.8287], ["O", 0.8258, 0.8044, 0.9943], ["Zr", 0.2352, 0.3288, 0.8985], ["Zr", 0.1058, 0.2719, 0.7989], ["O", 0.4159, 0.8851, 0.4946], ["O", 0.6524, 0.2386, 0.9104], ["O", 0.4132, 0.9041, 0.9673], ["O", 0.4631, 0.3381, 0.9632], ["O", 0.3585, 0.6573, 0.6538], ["Zr", 0.7749, 0.6308, 0.738], ["O", 0.8017, 0.9682, 0.944], ["O", 0.2516, 0.6913, 0.7424], ["O", 0.9302, 0.6027, 0.8646], ["O", 0.8986, 0.4376, 0.4872], ["O", 0.9531, 0.3473, 0.792], ["O", 0.2729, 0.952, 0.6654], ["O", 0.9013, 0.6471, 0.7815], ["O", 0.6714, 0.4729, 0.9393], ["Zr", 0.5587, 0.5606, 0.5458], ["Zr", 0.4217, 0.025, 0.6998], ["O", 0.7788, 0.2009, 0.5136], ["Zr", 0.3788, 0.4765, 0.6496], ["O", 0.7148, 0.6048, 0.5667], ["O", 0.6255, 0.4795, 0.8605], ["Zr", 0.2898, 0.7858, 0.6929], ["O", 0.51, 0.7322, 0.5649], ["O", 0.7345, 0.5, 0.6972], ["O", 0.5918, 0.5744, 0.486], ["Zr", 0.8187, 0.2407, 0.9102], ["O", 0.8637, 0.5775, 0.6263], ["O", 0.3745, 0.2006, 0.6862], ["O", 0.9027, 0.7034, 0.5137], ["O", 0.1105, 0.5513, 0.7713], ["O", 0.8372, 0.6348, 0.9389], ["Zr", 0.5772, 0.4556, 0.7346], ["O", 0.8922, 0.8216, 0.8884], ["O", 0.7203, 0.6806, 0.8678], ["O", 0.588, 0.7671, 0.9523], ["O", 0.2133, 0.3789, 0.6513], ["O", 0.52, 0.3059, 0.7618], ["Zr", 0.7996, 0.0257, 0.5228], ["O", 0.9286, 0.6528, 0.7055], ["Zr", 0.6944, 0.5239, 0.6372], ["O", 0.474, 0.0597, 0.6391], ["O", 0.3813, 0.417, 0.4788], ["O", 0.0064, 0.6923, 0.5843], ["Zr", 0.7904, 0.3444, 0.8011], ["O", 0.8856, 0.8494, 0.6544], ["Zr", 0.4656, 0.8306, 0.9068], ["O", 0.7084, 0.4956, 0.7801], ["O", 0.6163, 0.0035, 0.5182], ["O", 0.1309, 0.2952, 0.9432], ["Zr", 0.535, 0.2333, 0.6452], ["O", 0.5675, 0.0365, 0.8137], ["O", 0.1748, 0.2362, 0.734], ["Zr", 0.7307, 0.2795, 0.5706], ["O", 0.3386, 0.908, 0.739], ["O", 0.7795, 0.0809, 0.7418], ["Zr", 0.8517, 0.9424, 0.7176], ["O", 0.8449, 0.0952, 0.878], ["O", 0.6147, 0.9076, 0.6079], ["Zr", 0.0729, 0.9615, 0.8029], ["O", 0.0386, 0.1179, 0.7872], ["O", 0.476, 0.6819, 0.8693], ["O", 0.8165, 0.923, 0.4682], ["Zr", 0.2428, 0.0584, 0.8784], ["O", 0.9866, 0.9879, 0.5097], ["O", 0.1707, 0.2036, 0.8515], ["O", 0.106, 0.9178, 0.5878], ["Zr", 0.779, 0.9475, 0.6163], ["Zr", 0.5447, 0.3744, 0.9114], ["O", 0.4733, 0.8292, 0.683], ["O", 0.34, 0.7298, 0.9266], ["Zr", 0.9736, 0.9924, 0.9186], ["O", 0.3664, 0.8962, 0.5855], ["O", 0.1847, 0.7831, 0.5192], ["O", 0.7849, 0.0921, 0.5821], ["O", 0.2714, 0.4629, 0.581], ["Zr", 0.6153, 0.1467, 0.7628], ["Zr", 0.2666, 0.2816, 0.5891], ["O", 0.0521, 0.7732, 0.8081], ["O", 0.063, 0.9867, 0.8645], ["Zr", 0.0038, 0.6982, 0.9197]]}, "definitions": "The barrier for holes is the channel's valence edge less the insulator's, and that for electrons is the insulator's conduction edge less the channel's. By our own rule, the glass's valence edge passes over one filled level for every 20 anions, which in oxides usually puts it 0.2 to 0.7 eV under the highest, and with nitrogen can put it further. Its conduction edge passes over up to as many empty levels that are spread over fewer than ten atoms.", "run_times": ["r²SCAN and HSE06 on the channel's crystal in our DFT code (8 atoms): 279 s on 16 vCPUs (AMD EPYC).", "melt, quench and vibrations of the glass with PET-MAD, 6 runs (99 atoms): 888 to 1,535 s each on 4 vCPUs (AMD EPYC, Intel Xeon).", "r²SCAN relaxation of the glass in our DFT code, 6 runs (99 atoms): 70 to 394 s each on 16 vCPUs (AMD EPYC, Intel Xeon).", "levels of the glass in our DFT code, once with HSE06 and twice with dielectric-dependent PBE0, 6 runs (99 atoms): 195 to 486 s each on 16 vCPUs (AMD EPYC, Intel Xeon).", "melt and quench of the insulator on the channel with PET-MAD, 10 runs (238 atoms): 619 to 1,355 s each on 16 vCPUs (AMD EPYC, Intel Xeon).", "r²SCAN relaxation of the stack in our DFT code, 10 runs (238 atoms): 275 to 543 s each on 16 vCPUs (AMD EPYC, Intel Xeon)."]}